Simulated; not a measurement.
{"material": "amorphous In₅₀Hf₂₇Si₁₇Ge₆ oxide", "nominal_atomic_percent": {"Ge": 2.18, "Hf": 9.82, "In": 18.18, "O": 63.64, "Si": 6.18}, "how_its_cells_were_made": "The learned potential PET-MAD-S 1.6 cooled 6 melts of about 99 atoms (starting temperature 3900 to 4500 K) at 86 to 99 K/ps, with its pressure corrected to DFT's, to 45% of their starting temperature, and then to 300 K in a few ps. VASP, in r²SCAN+rVV10 without spin, then relaxed each glass's atoms and volume at 0 K. Springs kept the hot anions from pairing. So fast a quench leaves more disorder than a real glass has, and the composition may really crystallise or unmix.", "cell": "Number 3 of 6. One cell's values scatter about the glass's.", "atoms_in_the_cell": {"Ge": 3, "Hf": 9, "In": 18, "O": 63, "Si": 6}, "structure": {"method": "A learned potential's quench, last relaxed in r²SCAN+rVV10 by our DFT code.", "cubic_cell_side_angstrom": 10.726, "positions_angstrom": {"Ge": [[3.05, 8.29, 5.46], [6.95, 10.62, 6.54], [2.4, 0.35, 7.23]], "Hf": [[3.7, 7.32, 0.22], [0.3, 0.37, 4.42], [6.56, 7.53, 5.75], [1.62, 8.61, 8.82], [2.33, 2.15, 2.34], [2.98, 2.88, 5.78], [3.39, 5.57, 3.38], [6.25, 4.77, 10.7], [1.21, 5.6, 6.18]], "In": [[6.59, 7.84, 8.75], [9.11, 10.65, 9.14], [5.85, 3.18, 3.16], [0.95, 7.84, 2.98], [7.57, 9.69, 3.48], [6.6, 6.58, 2.71], [7.86, 1.76, 0.92], [9.24, 7.05, 0.75], [10.68, 2.47, 7.1], [9.89, 8.55, 6.48], [4.25, 5.8, 7.78], [3.61, 0.06, 0.12], [0.22, 2.45, 10.61], [6.45, 3.81, 6.85], [9.75, 4.34, 2.05], [8.93, 5.72, 8.34], [3.2, 3.1, 9.38], [4.35, 0.3, 4.16]], "O": [[1.42, 4.14, 10.08], [6.09, 9.17, 7.07], [0.77, 0.44, 6.45], [2.01, 7.01, 4.7], [7.31, 0.96, 9.79], [6.37, 1.38, 7.38], [2.29, 1.8, 0.22], [6.63, 3.38, 8.98], [1.89, 1.62, 4.28], [9.49, 1.65, 5.16], [10.46, 6.26, 2.31], [0.4, 2.79, 2.03], [6.95, 10.64, 1.61], [10.32, 6.18, 9.9], [3.92, 0.79, 2.1], [7.58, 6.04, 4.69], [7.9, 2.2, 2.94], [8.27, 7.45, 7.39], [0.02, 4.78, 7.96], [4.72, 1.52, 9.56], [2.94, 4.82, 5.17], [6.99, 2.98, 5.05], [9.07, 3.36, 0.31], [3.18, 9.37, 4.13], [10.13, 6.19, 5.4], [4.38, 7.25, 5.94], [0.94, 3.6, 5.77], [8.19, 8.73, 5.19], [2.76, 7.03, 2.09], [9.77, 0.49, 0.47], [10.06, 1.77, 8.84], [7.48, 6.16, 9.78], [2.19, 2.21, 7.69], [9.42, 10.61, 3.04], [8.6, 10.49, 7.1], [5.31, 5.16, 3.57], [2.02, 6.75, 9.79], [3.71, 0.83, 6.18], [2.29, 5.23, 7.89], [2.58, 8.98, 0.01], [8.53, 4.43, 6.63], [5.2, 9.03, 0.44], [1.04, 0.13, 2.37], [5.29, 6.25, 1.03], [4.41, 3.67, 7.08], [4.28, 2.43, 4.18], [7.61, 8.21, 1.66], [5.99, 8.18, 3.89], [4.42, 4.76, 9.78], [7.65, 9.13, 10.04], [0.32, 9.11, 4.66], [10.51, 9.22, 8.75], [6.23, 5.94, 7.15], [2.43, 10.54, 8.89], [6.44, 0.19, 4.85], [9.21, 4.05, 4.15], [6.14, 3.12, 1.11], [2.97, 4.03, 2.33], [10.5, 8.76, 1.38], [2.55, 9.15, 6.93], [0.79, 7.32, 7.32], [4.58, 7.46, 9.05], [7.89, 5.41, 1.58]], "Si": [[6.21, 1.79, 8.97], [1.05, 5.47, 9.2], [10.37, 10.35, 1.72], [8.86, 5.25, 5.24], [6.78, 9.3, 0.7], [8.43, 2.59, 4.4]]}}, "density": {"method": "The volume that VASP's r²SCAN+rVV10 gave after the learned potential's quench.", "known_error": "It was 4% from the measured density (root mean square) in 45 oxide glasses and dense films.", "g_per_cm3": 6.82}, "thermal_conductivity": {"method": "Calculated by the harmonic theory of Allen and Feldman, in r²SCAN+rVV10 without spin, by our plane-wave PAW DFT code. That relaxed the cell's atoms again at its volume, to 0.003 eV/Å, and found its force constants by perturbation theory, at 500 eV and Γ. They were interpolated to 4×4×4 wavevectors, with the long-ranged forces of the Born charges. A mode's diffusivity sums its couplings to the others by the heat flux, and we gave that sum's delta function a Gaussian's standard deviation of 1.2 meV, which is four spacings of the lower half of the modes. The modes have Bose–Einstein statistics, and the structure is frozen at every temperature. Anharmonicity, the long free paths of sound waves, any electrons' heat and a film's interfaces are left out.", "known_error": "It usually reads low, and it failed its check on films. For about 55 bulk oxide glasses at room temperature, it gave a median 0.8 of the measured value, and 0.65 to 1.1 for eight in ten. About a quarter of those were measured as diffusivities, which we multiplied by our own heat capacities. For 19 oxide and nitride films the median was 0.8 too, but that range was 0.5 to 1.6, and it predicted the changes between one laboratory's films no better than assuming none. In–Zn and In–Ga–Zn oxides read 0.45 to 0.75, and no oxide of Hf or Zr could be checked. Other temperatures are nearly unchecked, and the cold values can be much lower still, as Si₃N₄'s was at 100 K.", "at_300_k_w_per_m_k": 0.716, "along_x_y_and_z_at_300_k_w_per_m_k": [0.718, 0.716, 0.715], "by_temperature_w_per_m_k": {"100 K": 0.391, "150 K": 0.517, "200 K": 0.607, "250 K": 0.671, "300 K": 0.716, "400 K": 0.773, "500 K": 0.804, "600 K": 0.823}}, "dielectric_response": {"method": "Perturbation theory in r²SCAN+rVV10 by our DFT code, on a shifted 2×2×2 mesh, with the ions' part from the harmonic modes at Γ. One soft mode can dominate that part in a cell.", "known_error": "These weren't themselves checked against measurements. In 356 oxide cells both constants were a median 2% above those of a method in VASP, whose static constant erred by about 25% against measured oxides. That one was 1.6 to 1.8 times too high for five of nine films with much La or Zr, and only 0.4 to 0.6 of the four highest measured constants, those of Nb₂O₅, SrTa₂O₆, LaLuO₃ and a bismuth borate.", "electronic_dielectric_constant": 3.92, "static_dielectric_constant": 14.2, "mean_born_charges_e": {"Ge": 3.51, "Hf": 4.75, "In": 3.36, "O": -2.13, "Si": 3.42}}, "run_times": ["r²SCAN+rVV10 relaxation, perturbation theory with a field and Allen–Feldman sums in our DFT code (99 atoms): 607 s on 16 vCPUs (AMD EPYC)."]}